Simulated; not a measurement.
{"formula": "YNiC2", "space_group": "Amm2", "property": "relaxed structure and ground state", "method": {"name": "revPBE", "program": "dft", "in_general": "The crystal is relaxed with density functional theory in a plane-wave PAW code, using revPBE, a GGA functional, with spin. DFT starts from a learned potential's guess (PET-MAD or PET-OMat) where that lies near the starting structure, and from the starting structure too where the guess goes far. A few collinear magnetic orders are tried wherever a moment survives, and the relaxation keeps the starting symmetry unless such an order lowers it. All this is at 0 K, for perfectly ordered crystals, without zero-point energy, spin–orbit coupling, a Hubbard U or long-range dispersion forces."}, "structure": {"cell": {"a": 3.637, "b": 4.537, "c": 6.037}, "sites": [["Y", "2a", 0, 0, 0], ["Ni", "2b", 0.5, 0, 0.3885], ["C", "4e", 0.5, 0.1515, 0.7002]], "relaxed_in": "revPBE", "starting_structure": "a calculated one from the Materials Project", "before_relaxation": {"space_group": "Amm2", "cell": {"a": 3.611, "b": 4.486, "c": 5.982}, "sites": [["Y", "2a", 0, 0, 0], ["Ni", "2b", 0.5, 0, 0.3897], ["C", "4e", 0.5, 0.1526, 0.6999]]}}, "values": {"volume_Å3_per_atom": 12.45, "density_g_per_cm3": 5.72, "formation_energy_eV_per_atom": -0.313, "band_gap_eV": 0.0, "magnetic_order": "none"}, "notes_on_the_results": {"notes": ["Relaxed YNiC₂: space group Amm2, 4 atoms in the primitive cell, 12.45 Å³ per atom, 5.72 g/cm³", "Neighbours: Y has 8 C (4 at 2.66 and 4 at 2.70 Å) and 6 Ni (2 at 2.97 and 4 at 2.98 Å). Ni has 4 C (2 at 1.95 and 2 at 2.00 Å) and 6 Y (2 at 2.97 and 4 at 2.98 Å). C has 1 C at 1.37 Å, 2 Ni at 1.95 and 2.00 Å and 4 Y (2 at 2.66 and 2 at 2.70 Å). The shortest Y–Y distance is 3.64 Å and Ni–Ni 3.64 Å.", "Formation energy: −0.313 eV per atom, from hcp Y (space group P6_3/mmc), ferromagnetic fcc Ni (space group Fm-3m) and graphite (space group P6_3/mmc).", "Magnetism: no moments. No lower state came from starting with parallel spins.", "Band gap (revPBE): none, so it is a metal. The density of states at the Fermi level, averaged over about 0.1 eV, is 0.31 per eV per atom."]}, "run_times": {"this_calculation": ["revPBE single point, 4 runs (4 atoms): from 5 s (640 k-points, light settings) to 12 s (180 k-points, spin-polarised) on 4 vCPUs, summing to 30 s.", "revPBE relaxation (4 atoms, 800 k-points, 6 steps): 32 s on 4 vCPUs (Intel Xeon).", "revPBE relaxation (4 atoms, 4,050 k-points, 4 steps): 14 s on 16 vCPUs (Intel Xeon).", "revPBE single point with band energies (4 atoms, 972 k-points, bands at 662 k-points): 14 s on 4 vCPUs (Intel Xeon).", "Together these used 8.8 vCPU-minutes."]}}